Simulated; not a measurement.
{"formula": "Ag2NiTi2S6", "space_group": "P-31m", "property": "magnetic ordering temperature, exchange couplings and magnons", "method": {"name": "r²SCAN fit to collinear orders' energies, with a classical Monte Carlo", "program": "The DFT code and UppASD 6.0.2", "known_error": "On insulators in our tests, it came within a quarter of the measured ordering temperature for 8 of 17, and was mostly too high."}, "notes": ["The couplings are from the energies of collinear orders, with the relaxed crystal held. 6 runs were made, in cells of up to 22 atoms. The k-meshes have 45 to 75 points.", "They are fitted to E = −Σ J e·e over pairs of unit vectors, so a positive J favours parallel spins. There are 3 couplings, out to 8.8 Å, which take in those of longer bonds. The fit has no separate term for one bond within that reach, at 8.81 Å, so its coupling is either missing or taken in by others. They have as many terms as there are energies, so nothing tests the fit.", "The magnons are from linear spin-wave theory without anisotropy.", "The Curie–Weiss temperature is much rougher than an ordering temperature, and can have the wrong sign where couplings compete.", "A coupling's neighbours are the number of such pairs that an atom of its first site has, on average.", "With the same couplings, quantum spins S would have mean-field and Curie–Weiss temperatures (S + 1)/S times as large as these classical ones.", "For Cr, Mn, Fe and Ni, r²SCAN's couplings are about 1.2 to 2.2 times too strong (judging by Alaei et al., arXiv:2504.15764). Classical spins order too low, which partly hides that in the temperature.", "The remaining notes are on the crystal's structure and ground state.", "r²SCAN's large moments can open a gap in a chalcogenide or pnictide of Fe, Co or Ni that is really a metal, as FeSe is, though a real gap may also be over twice as wide.", "r²SCAN can choose the wrong magnetic order, or give one to a crystal that really has none."], "values": {"neel_temperature_K": 44, "mean_field_temperature_K": 55, "curie_weiss_temperature_K": 21, "model_keeps_the_order": true, "magnon_bandwidth_meV": 19, "fastest_magnon_speed_km_per_s": 5.1, "mean_spins_with_what_they_induce_μB": {"Ni": 2.0}, "chief_couplings": [{"pair": "Ni–Ni", "distance_Å": 6.04, "neighbours": 6, "spins": "parallel", "J_meV": 1.65}, {"pair": "Ni–Ni", "distance_Å": 6.4, "neighbours": 2, "spins": "opposed", "J_meV": -0.18}, {"pair": "Ni–Ni", "distance_Å": 8.81, "neighbours": 6, "spins": "opposed", "J_meV": -0.67}]}, "structure": {"cell": {"a": 6.045, "c": 6.404}, "sites": [["Ag", "2c", "1/3", "2/3", 0], ["Ni", "1b", 0, 0, 0.5], ["Ti", "2d", "1/3", "2/3", 0.5], ["S", "6k", 0.329, 0, 0.2867]], "relaxed_in": "r²SCAN", "starting_structure": "a calculated one from the Alexandria database"}, "ground_state": {"method": "r²SCAN", "program": "dft", "energy_above_hull_meV_per_atom": 36, "magnetic_order": "antiferromagnetic"}, "notes_on_the_results": {"notes": ["All of one atom's couplings add up to: Ni +14.3 meV. In such a sum each counts as positive where it favours this order. In the model, parallel spins lie 4.4 meV per spin above this order, with the structure held.", "In the model this order is stable against every small turn, so no spiral, canting or other order lies lower."]}, "run_times": {"this_property": ["r²SCAN single point, 6 runs (22 atoms, spin-polarised): from 10 s (75 k-points) to 15 s (48 k-points) on 16 vCPUs (AMD EPYC), summing to 73 s.", "UppASD, classical Heisenberg Monte Carlo temperature scan with the model's ground state and spin waves (2 spins and 14 couplings per cell, supercells of some thousands of spins): 17 s on 16 vCPUs (AMD EPYC).", "Together these used 24 vCPU-minutes."]}}